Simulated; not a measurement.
{"formula": "NiInCr4Se8", "space_group": "F-43m", "property": "band gap", "method": {"name": "HSE06, without phonons or spin–orbit coupling", "program": "dft", "known_error": "In our tests on 44 magnetic insulators of 3d metals, HSE06 missed the measured gap, mostly an edge of absorption, by 0.7 eV on average, and was usually too wide."}, "notes": ["Whether the gap is direct is judged in the zone of the magnetic cell, which is twice as large as the crystal's primitive cell and folds its bands.", "HSE06 can open a false gap in a magnetic chalcogenide, pnictide or intermetallic compound of V, Cr, Fe, Co or Ni that is really a metal, or make a real gap far too wide: in one of our tests three times the measured one.", "HSE06 with spin–orbit coupling isn't set up here for magnets.", "Spin–orbit coupling, which is left out, may change this gap.", "The remaining notes are on the crystal's structure and ground state.", "r²SCAN's large moments can open a gap in a chalcogenide or pnictide of Fe, Co or Ni that is really a metal, as FeSe is, though a real gap may also be over twice as wide.", "r²SCAN can choose the wrong magnetic order, or give one to a crystal that really has none."], "caution": "The crystal's structure or ground state is in some doubt; see the notes after the results.", "values": {"band_gap_eV": 1.02, "gap_type": "direct", "least_direct_gap_eV": 1.02, "band_gap_with_spin_orbit_eV": null}, "structure": {"cell": {"a": 10.596}, "sites": [["Ni", "4a", 0, 0, 0], ["In", "4c", 0.25, 0.25, 0.25], ["Cr", "16e", 0.6304, 0.6304, 0.6304], ["Se", "16e", 0.3895, 0.3895, 0.3895], ["Se", "16e", 0.8693, 0.8693, 0.8693]], "relaxed_in": "r²SCAN", "starting_structure": "a calculated one, made by putting other elements into a structure from the Materials Project or the Crystallography Open Database and relaxing it with the learned potential PET-OMat"}, "ground_state": {"method": "r²SCAN", "program": "dft", "energy_above_hull_meV_per_atom": 0, "band_gap_eV": 0.42, "magnetic_order": "antiferromagnetic"}, "notes_on_the_results": {"notes": ["The remaining notes are on the crystal's structure and ground state.", "In its magnetic order, a distortion strains the crystal by up to 1.8% and shifts atoms by up to 0.07 Å, which is averaged out in the structure that is given."]}, "run_times": {"this_property": ["HSE06 single point with band energies (28 atoms, 18 k-points, bands at 5 k-points, spin-polarised): 2.3 min on 32 vCPUs (Intel Xeon)."]}}